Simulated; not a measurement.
{"material": "amorphous Si₉₅Al₅ oxynitride with 37% N", "nominal_atomic_percent": {"Al": 1.88, "N": 23.12, "O": 39.38, "Si": 35.63}, "how_its_cells_were_made": "The learned potential PET-MAD-S 1.6 cooled 6 melts of about 104 atoms (starting temperature 3800 to 4400 K) at 84 to 96 K/ps, with its pressure corrected to DFT's, to 45% of their starting temperature, and then to 300 K in a few ps. VASP, in r²SCAN+rVV10 without spin, then relaxed each glass's atoms and volume at 0 K. Springs kept the hot anions from pairing. So fast a quench leaves more disorder than a real glass has, and the composition may really crystallise or unmix.", "cell": "Number 2 of 6. One cell's values scatter about the glass's.", "atoms_in_the_cell": {"Al": 2, "N": 24, "O": 41, "Si": 37}, "structure": {"method": "A learned potential's quench, last relaxed in r²SCAN+rVV10 by our DFT code.", "cubic_cell_side_angstrom": 11.136, "positions_angstrom": {"Al": [[9.83, 8.47, 8.87], [6.28, 3.79, 2.66]], "N": [[7.22, 5.81, 6.62], [4.47, 4.33, 6.17], [10.84, 0.95, 3.53], [5.02, 6.54, 4.84], [6.53, 3.97, 4.44], [2.0, 7.44, 1.35], [1.59, 10.98, 6.35], [2.51, 2.69, 10.48], [10.44, 10.52, 5.66], [5.79, 6.23, 9.16], [2.06, 0.45, 4.05], [7.77, 8.21, 8.74], [3.6, 9.26, 5.25], [6.86, 10.93, 8.16], [0.89, 8.34, 6.42], [7.12, 1.21, 10.6], [10.73, 9.97, 8.39], [6.3, 10.86, 1.85], [7.11, 7.26, 0.36], [3.08, 9.75, 0.53], [1.79, 0.94, 1.37], [8.31, 10.81, 3.88], [9.99, 6.18, 5.34], [4.19, 6.96, 0.33]], "O": [[5.95, 8.23, 7.15], [8.21, 6.58, 3.07], [7.79, 9.88, 10.7], [0.92, 1.19, 8.77], [9.89, 7.4, 7.57], [6.2, 9.13, 4.17], [3.23, 0.27, 9.35], [0.61, 10.53, 10.7], [8.89, 3.37, 10.52], [9.02, 5.32, 1.04], [5.57, 2.24, 7.6], [0.69, 5.81, 7.44], [0.63, 9.57, 1.95], [9.43, 8.52, 4.25], [1.56, 8.23, 3.88], [6.39, 5.22, 1.73], [0.16, 3.92, 0.38], [2.53, 6.6, 5.65], [9.75, 0.94, 9.92], [2.99, 2.51, 7.77], [4.04, 1.21, 5.77], [8.47, 2.33, 3.64], [5.34, 10.07, 10.18], [4.26, 8.29, 2.75], [8.76, 0.98, 1.55], [7.33, 1.57, 5.88], [8.84, 3.77, 5.64], [2.04, 5.48, 10.28], [9.49, 4.74, 7.73], [3.68, 2.82, 2.04], [8.1, 2.18, 8.31], [0.63, 3.76, 8.95], [2.48, 4.88, 1.45], [4.34, 1.0, 0.35], [1.32, 3.02, 3.05], [8.07, 9.48, 6.28], [6.49, 2.43, 1.75], [10.76, 7.02, 2.68], [10.3, 5.61, 9.89], [3.08, 4.71, 3.95], [9.64, 8.12, 10.57]], "Si": [[7.74, 2.86, 4.95], [8.05, 8.3, 10.51], [9.6, 6.98, 3.85], [7.11, 1.06, 1.2], [5.98, 5.2, 5.55], [9.18, 0.98, 3.11], [2.64, 6.14, 0.48], [3.53, 8.28, 1.31], [2.62, 3.89, 2.69], [7.1, 9.34, 7.54], [6.76, 10.85, 9.9], [3.64, 5.53, 5.22], [5.66, 6.72, 10.69], [1.37, 3.96, 10.39], [3.1, 1.92, 0.78], [11.05, 0.12, 9.45], [2.43, 1.67, 9.04], [9.86, 4.55, 11.05], [2.2, 8.19, 5.35], [1.24, 1.4, 2.9], [8.5, 1.95, 9.86], [1.5, 10.44, 0.88], [6.86, 10.26, 3.22], [4.8, 8.27, 4.32], [0.87, 8.02, 2.45], [7.72, 6.13, 1.57], [10.87, 5.01, 8.47], [4.25, 2.61, 6.74], [6.67, 6.92, 7.95], [4.0, 10.79, 10.65], [6.96, 1.41, 7.46], [0.37, 9.91, 6.89], [9.04, 9.83, 5.06], [8.85, 5.22, 6.33], [3.03, 11.06, 5.39], [11.04, 6.95, 6.56], [0.55, 0.21, 4.9]]}}, "density": {"method": "The volume that VASP's r²SCAN+rVV10 gave after the learned potential's quench.", "known_error": "It was 4% from the measured density (root mean square) in 45 oxide glasses and dense films.", "g_per_cm3": 2.51}, "thermal_conductivity": {"method": "Calculated by the harmonic theory of Allen and Feldman, in r²SCAN+rVV10 without spin, by our plane-wave PAW DFT code. That relaxed the cell's atoms again at its volume, to 0.003 eV/Å, and found its force constants by perturbation theory, at 500 eV and Γ. They were interpolated to 4×4×4 wavevectors, with the long-ranged forces of the Born charges. A mode's diffusivity sums its couplings to the others by the heat flux, and we gave that sum's delta function a Gaussian's standard deviation of 1.5 meV, which is four spacings of the lower half of the modes. The modes have Bose–Einstein statistics, and the structure is frozen at every temperature. Anharmonicity, the long free paths of sound waves, any electrons' heat and a film's interfaces are left out.", "known_error": "It usually reads low, and it failed its check on films. For about 55 bulk oxide glasses at room temperature, it gave a median 0.8 of the measured value, and 0.65 to 1.1 for eight in ten. About a quarter of those were measured as diffusivities, which we multiplied by our own heat capacities. For 19 oxide and nitride films the median was 0.8 too, but that range was 0.5 to 1.6, and it predicted the changes between one laboratory's films no better than assuming none. In–Zn and In–Ga–Zn oxides read 0.45 to 0.75, and no oxide of Hf or Zr could be checked. Other temperatures are nearly unchecked, and the cold values can be much lower still, as Si₃N₄'s was at 100 K.", "at_300_k_w_per_m_k": 1.03, "along_x_y_and_z_at_300_k_w_per_m_k": [0.927, 1.14, 1.02], "by_temperature_w_per_m_k": {"100 K": 0.445, "150 K": 0.661, "200 K": 0.82, "250 K": 0.94, "300 K": 1.03, "400 K": 1.16, "500 K": 1.24, "600 K": 1.29}}, "dielectric_response": {"method": "Perturbation theory in r²SCAN+rVV10 by our DFT code, on a shifted 2×2×2 mesh, with the ions' part from the harmonic modes at Γ. One soft mode can dominate that part in a cell.", "known_error": "These weren't themselves checked against measurements. In 356 oxide cells both constants were a median 2% above those of a method in VASP, whose static constant erred by about 25% against measured oxides. That one was 1.6 to 1.8 times too high for five of nine films with much La or Zr, and only 0.4 to 0.6 of the four highest measured constants, those of Nb₂O₅, SrTa₂O₆, LaLuO₃ and a bismuth borate.", "electronic_dielectric_constant": 2.77, "static_dielectric_constant": 5.45, "mean_born_charges_e": {"Al": 2.65, "N": -2.08, "O": -1.77, "Si": 3.17}}, "run_times": ["r²SCAN+rVV10 relaxation, perturbation theory with a field and Allen–Feldman sums in our DFT code (104 atoms): 419 s on 16 vCPUs (AMD EPYC)."]}